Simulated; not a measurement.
{"formula": "BiInTa2O8", "space_group": "P-1", "property": "orbital make-up of the electronic states", "method": {"name": "r²SCAN, with Löwdin's projections of the states", "program": "our DFT code", "known_error": "In our tests on 61 crystals, our DFT code and VASP agreed within 0.05 eV on a centre and 1 point on a share nine times in ten, but another choice of orbitals often changes a share by 10 to 60% of itself, and typically moves a centre by 0.1 eV, or by 0.3 for an early metal's d and 0.7 for a metal's p."}, "notes": ["Our DFT code projects the states on free atoms' orbitals, made orthogonal by Löwdin's method, and our own script averages over energy, so counts and shares are approximate.", "A shell's centre is the mean energy of the middle 80% of its filled states, over all its element's atoms, and its marks are the means around their 10% and 90% points. Its count includes its share of the bonds, so a formally empty shell has one too.", "What a shell has below the lowest energy that is counted, as in the 2s bands of N, O and F, is left out, so its count can be short.", "Energies are from the valence-band top, and states are counted down to −12 eV, or −17 for Bi 6s and In 5s. A shell may have gaps between its marks, so its centre is a mean and needn't be a level. Weight in a distant band can pull a mark far out, and the centre too.", "The shares of the highest filled and the lowest empty state are means over any states that are degenerate with them. Those within 0.3 eV can differ, since a flatter band nearby can outweigh that state.", "The rest of the states lies in shells that aren't named, such as most elements' outer s, or in no orbital, as between the atoms. Most metals' empty p shells aren't projected on, so their neighbours' counts and shares take in part of that weight.", "These states are calculated without spin–orbit coupling, which would split Bi 6p, In 5p and Ta 5d.", "The remaining notes are on the crystal's structure and ground state.", "With spin–orbit coupling a gap in r²SCAN is usually too narrow, so it needn't be nearer the real one than the gap without."], "caution": "The crystal's structure or ground state is in some doubt; see the notes after the results.", "structure": {"cell": {"a": 5.368, "b": 7.643, "c": 7.599, "alpha": 79.32, "beta": 91.86, "gamma": 88.59}, "sites": [["Bi", "2i", 0.2523, 0.3693, 0.3799], ["In", "2i", 0.2814, 0.8666, 0.3183], ["Ta", "2i", 0.2212, 0.3196, 0.8458], ["Ta", "2i", 0.2481, 0.8255, 0.8209], ["O", "2i", 0.0687, 0.1037, 0.301], ["O", "2i", 0.0089, 0.3153, 0.6123], ["O", "2i", 0.0886, 0.8008, 0.0625], ["O", "2i", 0.1354, 0.5643, 0.8286], ["O", "2i", 0.3682, 0.0595, 0.8218], ["O", "2i", 0.4306, 0.2917, 0.057], ["O", "2i", 0.5241, 0.6254, 0.3348], ["O", "2i", 0.4109, 0.8213, 0.5941]], "relaxed_in": "r²SCAN", "starting_structure": "a calculated one from the Materials Project"}, "values": {"filled_shells": {"Bi 6s": {"electrons_per_atom": 1.8, "centre_eV": -7.59, "lower_mark_eV": -9.4, "upper_mark_eV": -0.3}, "Bi 6p": {"electrons_per_atom": 1.2, "centre_eV": -3.64, "lower_mark_eV": -5.2, "upper_mark_eV": -1.4}, "In 5s": {"electrons_per_atom": 0.5, "centre_eV": -5.21, "lower_mark_eV": -6.0, "upper_mark_eV": -2.6}, "In 5p": {"electrons_per_atom": 0.7, "centre_eV": -3.68, "lower_mark_eV": -5.2, "upper_mark_eV": -1.7}, "Ta 5d": {"electrons_per_atom": 2.3, "centre_eV": -3.95, "lower_mark_eV": -5.5, "upper_mark_eV": -1.8}, "O 2p": {"electrons_per_atom": 4.9, "centre_eV": -2.6, "lower_mark_eV": -5.1, "upper_mark_eV": -0.9}}, "shares_within_0.3_eV_of_the_valence_band_top_percent": {"O 2p": 77, "Bi 6s": 14, "Ta 5d": 3, "Bi 6p": 2, "the rest": 3}, "shares_within_0.3_eV_of_the_conduction_band_bottom_percent": {"Ta 5d": 68, "In 5s": 12, "O 2p": 11, "Bi 6p": 3, "In 5p": 1, "the rest": 4}, "shares_of_the_highest_filled_state_percent": {"O 2p": 79, "Bi 6s": 14, "Ta 5d": 3, "Bi 6p": 2, "the rest": 2}, "shares_of_the_lowest_empty_state_percent": {"Ta 5d": 57, "In 5s": 20, "O 2p": 9, "Bi 6p": 5, "In 5p": 1, "the rest": 8}}, "ground_state": {"method": "r²SCAN", "program": "our DFT code", "energy_above_hull_meV_per_atom": 29, "magnetic_order": "none"}, "notes_on_the_results": {"notes": ["The remaining notes are on the crystal's structure and ground state.", "The crystal's relaxation moved far from the starting structure.", "Without spin–orbit coupling, a wide gap in r²SCAN of an oxide of Bi is typically within about 10% of the measured edge of absorption."]}, "run_times": {"this_property": ["Our DFT code, r²SCAN single point with density of states (24 atoms, 80 k-points, 704-point k-mesh for the density of states): 1.7 min on 16 vCPUs (AMD EPYC)."]}}